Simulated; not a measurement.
{"formula": "HfB2", "space_group": "P6/mmm", "property": "the elastic constants, and the bulk, shear and Young's moduli", "method": {"name": "small strains, starting from the crystal as relaxed in BEEF-vdW", "program": "VASP 6.6.1", "run_in": "BEEF-vdW", "as_run": ["VASP strained the relaxed crystal, in BEEF-vdW."], "in_general": "The cell is strained slightly along each independent direction, its atoms are relaxed, and the elastic constants are read from the stresses, in the ground state's own method and magnetic order. The moduli are Hill's means for a dense polycrystal at 0 K. They say how a perfect crystal gives at first, and nothing of when it yields or breaks. Our DFT code, VASP or ABINIT gives the forces and stresses, and our own scripts fit the constants to them. Outside our DFT code they also relax the atoms, and they correct VASP's stress for its cutoff."}, "notes": ["VASP strained the relaxed crystal, in BEEF-vdW."], "values": {"bulk_modulus_in_GPa": 256, "shear_modulus_in_GPa": 245, "Young's_modulus_in_GPa": 557}, "structure": {"cell": {"a": 3.144, "c": 3.491}, "sites": [["Hf", "1a", 0, 0, 0], ["B", "2d", "1/3", "2/3", 0.5]], "relaxed_in": "BEEF-vdW", "starting_structure": "a measured one from the Crystallography Open Database"}, "notes_on_the_results": {"notes": ["Elastic constants in GPa (atoms relaxed under strains of about 2%, x along a and y in the plane of a and b): C₁₁ = 602, C₁₂ = 68.1, C₁₃ = 130, C₃₃ = 454, C₄₄ = 265.", "A polycrystal, by Hill's mean: bulk modulus 256 GPa, shear modulus 245 GPa, Young's modulus 557 GPa, Poisson's ratio 0.14."]}, "run_times": {"this_calculation": ["The learned potential PET-OMat, finite-difference Hessian to precondition DFT's relaxation, 4 runs (3 atoms): 1 to 7 s each on 4 vCPUs, summing to 16 s.", "VASP, BEEF-vdW relaxation in a fixed cell for the elastic constants, 4 runs (3 atoms, 11,109 k-points): from 32 s (1 step) to 6.4 min (2 steps) on 16 vCPUs (AMD EPYC), summing to 10 min.", "Together these used 2.8 vCPU-hours."]}}